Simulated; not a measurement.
{"formula": "Cs2HgCl4", "space_group": "Pnma", "property": "the elastic constants, and the bulk, shear and Young's moduli", "method": {"name": "small strains, starting from the crystal as relaxed in vdW-DF-cx", "program": "VASP 6.6.1", "run_in": "vdW-DF-cx", "as_run": ["VASP strained the relaxed crystal, in vdW-DF-cx."], "by_quantity": ["bulk modulus: vdW-DF-cx, Hill's mean"], "in_general": "The cell is strained slightly along each independent direction, its atoms are relaxed, and the elastic constants are read from the stresses, in the ground state's own method and magnetic order. The moduli are Hill's means for a dense polycrystal at 0 K. They say how a perfect crystal gives at first, and nothing of when it yields or breaks. Our DFT code, VASP or ABINIT gives the forces and stresses, and our own scripts fit the constants to them. Outside our DFT code they also relax the atoms, and they correct VASP's stress for its cutoff."}, "notes": ["VASP strained the relaxed crystal, in vdW-DF-cx."], "values": {"bulk_modulus_in_GPa": 11, "shear_modulus_in_GPa": 4, "Young's_modulus_in_GPa": 11}, "structure": {"cell": {"a": 9.882, "b": 7.483, "c": 13.325}, "sites": [["Cs", "4c", 0.0191, 0.25, 0.1728], ["Cs", "4c", 0.3861, 0.25, 0.9195], ["Hg", "4c", 0.2874, 0.25, 0.5771], ["Cl", "4c", 0.0353, 0.25, 0.9069], ["Cl", "4c", 0.1795, 0.25, 0.4043], ["Cl", "8d", 0.1719, 0.5164, 0.6528]], "relaxed_in": "vdW-DF-cx", "starting_structure": "a calculated one from the Materials Project"}, "notes_on_the_results": {"notes": ["Elastic constants in GPa (atoms relaxed under strains of about 1%, x along a and y in the plane of a and b): C₁₁ = 30.9, C₁₂ = 6.7, C₁₃ = 6.2, C₂₂ = 18.1, C₂₃ = 6.3, C₃₃ = 13.0, C₄₄ = 2.0, C₅₅ = 4.6, C₆₆ = 2.7.", "A polycrystal, by Hill's mean: bulk modulus 10.5 GPa, shear modulus 4.1 GPa, Young's modulus 10.9 GPa, Poisson's ratio 0.33."]}, "run_times": {"this_calculation": ["The learned potential PET-OMat, finite-difference Hessian to precondition DFT's relaxation, 7 runs (28 atoms): 12 to 14 s each on 4 vCPUs, summing to 89 s.", "VASP, vdW-DF-cx relaxation in a fixed cell for the elastic constants, 7 runs (28 atoms, 24 k-points): from 5.4 min (1 step) to 26 min (5 steps) on 32 vCPUs, summing to 2.0 h.", "Together these used 63 vCPU-hours."]}}